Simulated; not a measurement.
{"formula": "ZnGa2Se4", "space_group": "P-42m", "property": "point defect", "of": {"defect": "Mg on Ga's site"}, "method": {"name": "HSE06 supercell at one k-point, with the atoms held where r²SCAN left them after a search in PBEsol, and corrected for its size", "program": "VASP 6.6.1, with our DFT code for the band gap and the permittivities, and pydefect 0.10.1 for the correction", "known_error": "Only two deep acceptors' levels were checked, which were 0.06 and 0.13 eV deeper than measured; it binds localised holes less deeply than our study in r²SCAN, by up to 2 eV in the widest gaps."}, "notes": ["Charges from +1 to −1 were calculated, in a supercell of 56 atoms whose images lie 11.3 Å apart. There, at one mean-value k-point, away from Γ, VASP relaxed eight defect structures with PBEsol, and then, with r²SCAN, the best at each charge that the defect held. A relaxation stops, often at its first step in the second functional, once it is predicted to gain under 4 meV more in the first or 8 meV in the second, and that gain is counted. One that runs out of steps may have up to 50 meV left. The size correction (after Kumagai and Oba) uses a static permittivity of 9.9 to 10.2 by axis.", "Only the nearest neighbours are listed, so longer bonds may be left out.", "The remaining notes are on the crystal's structure and ground state.", "The gap in r²SCAN is typically 20 to 30% too narrow, by our tests."], "caution": "Some of these results are doubtful; see the notes after them.", "values": {"host_band_gap_eV": 2.17, "stable_charges": [0, -1], "further_charges_may_be_stable": true, "transition_levels": [{"charges": "0/-1", "above_valence_band_eV": null, "below_conduction_band_eV": null}]}, "structure": {"cell": {"a": 5.463, "c": 5.635}, "sites": [["Zn", "1a", 0, 0, 0], ["Ga", "2f", 0.5, 0, 0.5], ["Se", "4n", 0.2659, 0.2659, 0.2394]], "relaxed_in": "r²SCAN", "starting_structure": "a calculated one from the Alexandria database"}, "ground_state": {"method": "r²SCAN", "program": "our DFT code", "energy_above_hull_meV_per_atom": 9, "magnetic_order": "none"}, "notes_on_the_results": {"notes": ["VASP then ran HSE06 on two of the defect's structures and on the perfect cell, with the atoms held. Those are the states that were stable in r²SCAN or might become so, and the hybrid hasn't tested any other charge. The valence-band top is the perfect cell's highest level, moved by r²SCAN's step from its k-point to the true top, and the gap of 2.2 eV is HSE06's by our DFT code.", "As the Fermi level rises through the gap, the defect's charge goes from 0 to −1. (0/−1) isn't settled: at a charge of 0, the study in r²SCAN, with self-interaction taken out, traps its hole, and the hybrid binds it less than that study does, and by under 0.6 eV if at all, on a structure from that study. It isn't known whether the defect can turn positive.", "Counting from the valence-band top, the study from r²SCAN's energies, in the same gap, has (0/−1) at 0.49 eV. That study's energy at a charge of 0 isn't plain r²SCAN's, whose self-interaction tends to spread a carrier. The trapped hole's energy is taken from its orbital, as calculated in the same structure without that carrier.", "At a charge of −1, it has 4 Se at 2.55 Å, where Ga had 4 Se at 2.43 Å.", "With self-interaction taken out, the study in r²SCAN traps a hole 0.49 eV from the valence-band top, at a charge of 0. Methods can differ by half an eV or more on such a carrier, even on one structure.", "These further numbers aren't settled. A state at a charge of 0 isn't counted, since a carrier is bound less than in r²SCAN with its self-interaction taken out. If it is counted, then by HSE06's own states, at 0 and −1, (0/−1) lies 0.27 eV above the valence-band top.", "No starting structure put a second hole into the first one's distortion, so a state with two may lie lower than any here, which would deepen its level or add one.", "The remaining notes are on the crystal's structure and ground state.", "The crystal lies 9 meV per atom above another structure of this formula, one from the Materials Project in space group I-4."]}, "run_times": {"this_property": ["Our DFT code, r²SCAN single point (7 atoms, 54 k-points): 7 s on 4 vCPUs (Intel Xeon).", "Our DFT code, HSE06 single point with band energies, 2 runs (7 atoms, 54 k-points, bands at 1 k-point): 20 to 42 s each on 16 vCPUs.", "Our DFT code, r²SCAN single point with band energies (7 atoms, 108 k-points, bands at 4 k-points): 8 s on 4 vCPUs (Intel Xeon).", "Our DFT code, r²SCAN DFPT Γ-point phonons, permittivity and Born charges with their ground state (7 atoms, 5×5×5 k-mesh, further k-points of its own for the field's response): 29 s on 16 vCPUs (AMD EPYC).", "pydefect, finite-size charge corrections, 12 runs: 2 s each on 4 vCPUs, summing to 24 s.", "Its runs, timed or not, include those on the perfect crystal, and the semilocal search for the defect's structures."]}}